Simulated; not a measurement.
{"formula": "KNaSmTaO5", "space_group": "P4/nmm", "property": "point defect", "of": {"defect": "Na on K's site"}, "method": {"name": "HSE06 supercell at one k-point, with the atoms held where r²SCAN left them after a search in PBEsol, and corrected for its size", "program": "VASP 6.6.1, with our DFT code for the band gap and the permittivities, and pydefect 0.10.1 for the correction", "known_error": "This sort of defect wasn't checked systematically, but donors' levels deeper than 0.1 eV were 0.3 eV from measured ones on average, and anion vacancies' 0.5 eV; it binds localised holes less deeply than our study in r²SCAN, by up to 2 eV in the widest gaps."}, "notes": ["Charges from +2 to −2 were calculated, in a supercell of 72 atoms whose images lie 11.4 Å apart. There, at one mean-value k-point, away from Γ, VASP relaxed 17 defect structures with PBEsol, and then, with r²SCAN, the best at each charge that the defect held. A relaxation stops, often at its first step in the second functional, once it is predicted to gain under 4 meV more in the first or 8 meV in the second, and that gain is counted. One that runs out of steps may have up to 50 meV left. The size correction (after Kumagai and Oba) uses a static permittivity of 12.2 to 12.8 by axis.", "An electron that might trap itself beside it wasn't sought.", "The remaining notes are on the crystal's structure and ground state.", "Sm is calculated as trivalent, with its 4f electrons held in the core, so their moment and levels are left out. Its PAW file is pslibrary's, regenerated with an added f projector that was set by agreement with VASP.", "Sm's empty 4f level may really lie below the conduction band, and narrow the gap.", "The gap in r²SCAN is usually too narrow, unless a real 4f level lies inside it.", "The ground state's values with spin–orbit coupling are our DFT code's without it, plus the changes that VASP finds in r²SCAN, since our DFT code can't add it with our PAW files that hold 4f electrons in the core."], "caution": "Some of these results are doubtful; see the notes after them.", "values": {"stable_charges": null, "transition_levels": null}, "structure": {"origin_choice": 2, "cell": {"a": 5.691, "c": 8.226}, "sites": [["K", "2a", 0.75, 0.25, 0], ["Na", "2c", 0.25, 0.25, 0.2411], ["Sm", "2b", 0.75, 0.25, 0.5], ["Ta", "2c", 0.25, 0.25, 0.7407], ["O", "2c", 0.25, 0.25, 0.9649], ["O", "8j", 0.0187, 0.0187, 0.6693]], "relaxed_in": "r²SCAN", "starting_structure": "a calculated one from the Materials Project"}, "ground_state": {"method": "r²SCAN", "program": "our DFT code", "energy_above_hull_meV_per_atom": 0, "magnetic_order_without_4f_moments": "none"}, "notes_on_the_results": {"notes": ["VASP then ran HSE06 on three of the defect's structures and on the perfect cell, with the atoms held. Those are the states that were stable in r²SCAN or might become so, and the hybrid hasn't tested any other charge. The valence-band top is the perfect cell's highest level, moved by r²SCAN's step from its k-point to the true top, and the gap of 5.1 eV is HSE06's by our DFT code. These values leave out spin–orbit coupling, which hardly changes the ground state's gap. The 4f electrons of Sm are held in the core, so any band edge, level or trapping that they would bring is left out.", "Its levels in HSE06 aren't settled, since the study in r²SCAN, with self-interaction taken out, traps a hole on it, and the hybrid binds it less than that study does, and by under 0.6 eV if at all, on a structure from that study.", "Counting from the valence-band top, the study from r²SCAN's energies, in the same gap, has (+1/0) at 0.98 eV. That study's energy at a charge of +1 isn't plain r²SCAN's, whose self-interaction tends to spread a carrier. The trapped hole's energy is taken from its orbital, as calculated in the same structure without that carrier.", "These further numbers aren't settled. By HSE06's own states, at +2, +1 and 0, the metastable (+1/0) lies 0.56 eV above the valence-band top, and (+2/0) lies 0.64 eV above the valence-band top."]}, "run_times": {"this_property": ["Our DFT code, r²SCAN single point (18 atoms, 36 k-points): 11 s on 4 vCPUs (Intel Xeon).", "Our DFT code, HSE06 single point (18 atoms, 32 k-points): 41 s on 16 vCPUs (Intel Xeon).", "Our DFT code, r²SCAN single point with band energies (18 atoms, 64 k-points, bands at 4 k-points): 17 s on 4 vCPUs (Intel Xeon).", "Our DFT code, r²SCAN DFPT Γ-point phonons, permittivity and Born charges with their ground state (18 atoms, 36 k-points): 3.5 min on 16 vCPUs (AMD EPYC).", "pydefect, finite-size charge corrections, 19 runs: 2 to 3 s each on 4 vCPUs, summing to 42 s.", "Its runs, timed or not, include those on the perfect crystal, and the semilocal search for the defect's structures."]}}